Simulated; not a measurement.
{"formula": "UPt2Ge2", "space_group": "P4/nmm", "property": "phonon-limited electrical resistivity", "method": {"name": "An attempt at harmonic phonons and their coupling to each spin's electrons by linear response in PBEsol, without spin–orbit coupling", "program": "dft", "known_error": "It leaves out magnons and disorder of the spins, and in our tests it gave 0.24 to 0.79 times the measured resistivities of seven magnets that are ordered at 300 K, and Fe's current a polarisation of 21%, against 77% measured in a film (arXiv:2412.20531), but no crystal in those tests has f electrons among its bands."}, "notes": ["It's in PBEsol since we don't run r²SCAN's linear response on magnets.", "The remaining notes are on the crystal's structure and ground state.", "A partly filled 5f shell has several states in r²SCAN, and a calculation can end in one that is up to 0.1 eV per atom above the lowest, with another gap and another ranking of the magnetic orders. In our tests, r²SCAN's volumes for metals with moments on uranium ran from 4% too small to 7% too large.", "DFT can miss strong correlation in the 5f bands of uranium, so the real states at the Fermi level may be quite different.", "r²SCAN can give a metal moments that are too large, or that the real one lacks, and can choose the wrong order."], "caution": "The crystal's structure or ground state is in some doubt; see the notes after the results.", "structure": {"origin_choice": 2, "cell": {"a": 4.388, "c": 9.754}, "sites": [["U", "2c", 0.25, 0.25, 0.2507], ["Pt", "2a", 0.75, 0.25, 0], ["Pt", "2c", 0.25, 0.25, 0.6202], ["Ge", "2b", 0.75, 0.25, 0.5], ["Ge", "2c", 0.25, 0.25, 0.8694]], "relaxed_in": "r²SCAN", "starting_structure": "a calculated one from the Materials Project"}, "values": {"resistivity_300K_microohm_cm": null}, "ground_state": {"method": "r²SCAN", "program": "dft", "energy_above_hull_meV_per_atom": 12, "magnetic_order": "antiferromagnetic"}, "notes_on_the_results": {"notes": ["No value is given. In PBEsol it has an imaginary harmonic phonon, of 7.1i meV at Γ, as folded into the magnetic cell's zone. In this magnetic order the crystal may distort, or be held by its atoms' own motion, or the functional may be wrong. In that phonon, Pt has 53% of the atoms' mean square displacement and Ge 46%. That displacement is 100% in the plane of a and b. Of the mean square motion between Pt and its nearest neighbours (Ge), nearly all is across the bonds. The run stops at the first phonon past about 2.5i meV, so any that it hadn't reached may be more strongly imaginary. For the linear response, the crystal was first relaxed again in PBEsol, where its volume is 3.5% smaller. The moments within its atoms' spheres are 14% below the ground state's. PBEsol treats the f electrons of U as ordinary band electrons, which is wrong where they are nearly localised.", "The remaining notes are on the crystal's structure and ground state.", "The crystal lies 12 meV per atom above another structure of this formula, one from our own calculations in space group P2_1/c.", "The ground state's moments on uranium are the spins alone, without the orbital moments that spin–orbit coupling brings. The real moments on uranium, and their order, may be quite different, and in many such metals they vanish.", "In its magnetic order, a distortion strains the crystal by up to 0.5%, which is averaged out in the structure that is given."]}, "run_times": {"this_property": ["PBEsol single point (20 atoms, 24 k-points, spin-polarised): 38 s on 4 vCPUs (Intel Xeon).", "PBEsol single point (20 atoms, 240 k-points, spin-polarised): 66 s on 16 vCPUs (Intel Xeon).", "PBEsol relaxation (20 atoms, 100 k-points, spin-polarised, 7 steps): 2.1 min on 16 vCPUs (Intel Xeon).", "PBEsol DFPT electron–phonon coupling with its ground state and Boltzmann resistivity, stopped early after an imaginary phonon (20 atoms, 108 k-points, 4-point q-mesh, spin-polarised): 23 min on 60 vCPUs (Intel Xeon).", "Together these used 23 vCPU-hours."]}}